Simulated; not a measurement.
{"formula": "Ni2RuRh3", "space_group": "Fddd", "property": "Bader charges", "method": {"name": "r²SCAN, with Bader's analysis of the density", "program": "our DFT code", "known_error": "In our tests on over 100 crystals, our DFT code's and VASP's mean charges of an element differed by 0.01 e in the median, and by about 0.3 e at most, in perchlorates, where our DFT code's match a calculation with all the electrons."}, "notes": ["A Bader charge is not an oxidation state: in a salt it's usually smaller, and in an alloy it also counts how the atoms share the space.", "Our own script averages the atoms' charges, and gives any maximum of the density on a bond between two like atoms of a non-metal or metalloid to those atoms.", "Electrons between the atoms, as in an electride, count as an atom's unless the density has a maximum there.", "The remaining notes are on the crystal's structure and ground state.", "r²SCAN can give a metal moments that are too large, or that the real one lacks, and can choose the wrong order."], "values": {"mean_charges_e": {"Ni": 0.17, "Ru": 0.14, "Rh": -0.16}, "mean_basin_volumes_Å3": {"Ni": 10.4, "Ru": 13.6, "Rh": 14.0}}, "structure": {"origin_choice": 2, "cell": {"a": 5.234, "b": 7.469, "c": 15.667}, "sites": [["Ni", "16g", 0.125, 0.125, 0.4596], ["Ru", "8a", 0.125, 0.125, 0.125], ["Rh", "8b", 0.125, 0.125, 0.625], ["Rh", "16g", 0.125, 0.125, 0.2932]], "relaxed_in": "r²SCAN", "starting_structure": "a calculated one from the Alexandria database"}, "ground_state": {"method": "r²SCAN", "program": "our DFT code", "energy_above_hull_meV_per_atom": 66, "magnetic_order": "ferromagnetic"}, "run_times": {"this_property": ["Our DFT code, r²SCAN single point with Bader charges (12 atoms, 720 k-points, spin-polarised): 94 s on 16 vCPUs (Intel Xeon)."]}}